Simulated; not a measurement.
{"formula": "MgSnVF6", "space_group": "P-31c", "property": "infrared spectrum", "method": {"name": "r²SCAN+U (U = 1 eV on V), from the harmonic vibrations at Γ and the Born charges, with those charges from Berry phases, and with the electronic permittivity in HSE06", "program": "dft", "known_error": "In our tests of r²SCAN on 200 measured infrared and Raman lines of 41 crystals, half of the frequencies were within 1.6% and nine in ten within 7%, soft ones worst, but no intensity was compared with a measurement; none of those tests was on a magnet."}, "notes": ["In our tests HSE06's electronic permittivity was 5% below the measured one in MnO, and 7 to 25% below PBEsol+U's in four oxides.", "By symmetry, the optical modes are 3A1g + 8Eg, seen in Raman spectra alone; 5A2u + 9Eu, seen in infrared spectra alone; and 4A1u + 5A2g, seen in neither.", "Only a few kinds of bond are examined in naming a mode's motion, so it may also stretch others.", "The lines are at their harmonic, transverse frequencies. Stability away from Γ wasn't calculated. Intensities are areas, averaged over directions and for a mole of the formula as it's written. A relative one has the largest as 100, and is null where symmetry forbids the line. Brackets give the direction of the field that is absorbed. Only the main shares of the kinetic energy are given.", "The values leave out spin–orbit coupling.", "The remaining notes are on the crystal's structure and ground state.", "In our tests on five chlorides and bromides, the gap in r²SCAN with a U was up to 1.5 eV too narrow. We have tested no fluoride, whose gap may be several eV too narrow.", "r²SCAN+U can choose the wrong magnetic order, or give one to a crystal that really has none."], "caution": "Some of these results are doubtful; see the notes after them.", "values": {"infrared_active_lines": 14, "strongest_line_cm-1": 415, "its_intensity_km_per_mol": 681, "total_intensity_km_per_mol": 2918, "highest_polar_longitudinal_frequency_cm-1": 531, "lines": [{"frequency_cm-1": 76, "symmetry": "A2u (∥ c)", "relative_intensity": 0, "raman_active": false, "kinetic_energy": "F 90%"}, {"frequency_cm-1": 80, "symmetry": "Eu (⊥ c)", "relative_intensity": 0, "raman_active": false, "kinetic_energy": "Sn 96%"}, {"frequency_cm-1": 85, "symmetry": "Eg", "relative_intensity": null, "raman_active": true, "kinetic_energy": "F 60%, V 28%"}, {"frequency_cm-1": 96, "symmetry": "A2g", "relative_intensity": null, "raman_active": false, "kinetic_energy": "F 72%, V 19%"}, {"frequency_cm-1": 106, "symmetry": "Eu (⊥ c)", "relative_intensity": 57, "raman_active": false, "kinetic_energy": "Sn 59%, F 31%"}, {"frequency_cm-1": 114, "symmetry": "A2u (∥ c)", "relative_intensity": 49, "raman_active": false, "kinetic_energy": "Sn 48%, F 35%, V 16%"}, {"frequency_cm-1": 120, "symmetry": "Eu (⊥ c)", "relative_intensity": 0, "raman_active": false, "kinetic_energy": "F 94%"}, {"frequency_cm-1": 135, "symmetry": "A1u", "relative_intensity": null, "raman_active": false, "kinetic_energy": "Sn 95%"}, {"frequency_cm-1": 140, "symmetry": "Eg", "relative_intensity": null, "raman_active": true, "kinetic_energy": "F 98%"}, {"frequency_cm-1": 161, "symmetry": "A2g", "relative_intensity": null, "raman_active": false, "kinetic_energy": "V 48%, F 41%"}, {"frequency_cm-1": 164, "symmetry": "A1u", "relative_intensity": null, "raman_active": false, "kinetic_energy": "F 99%"}, {"frequency_cm-1": 194, "symmetry": "A2u (∥ c)", "relative_intensity": 8, "raman_active": false, "kinetic_energy": "F 43%, Mg 27%, V 27%"}, {"frequency_cm-1": 194, "symmetry": "Eu (⊥ c)", "relative_intensity": 0, "raman_active": false, "kinetic_energy": "F 93%"}, {"frequency_cm-1": 210, "symmetry": "Eg", "relative_intensity": null, "raman_active": true, "kinetic_energy": "F 89%"}, {"frequency_cm-1": 211, "symmetry": "A1g", "relative_intensity": null, "raman_active": true, "kinetic_energy": "F 100%"}, {"frequency_cm-1": 229, "symmetry": "Eu (⊥ c)", "relative_intensity": 43, "raman_active": false, "kinetic_energy": "F 90%"}, {"frequency_cm-1": 242, "symmetry": "A2g", "relative_intensity": null, "raman_active": false, "kinetic_energy": "F 69%, Mg 30%"}, {"frequency_cm-1": 273, "symmetry": "Eu (⊥ c)", "relative_intensity": 5, "raman_active": false, "kinetic_energy": "F 75%, Mg 16%"}, {"frequency_cm-1": 285, "symmetry": "Eg", "relative_intensity": null, "raman_active": true, "kinetic_energy": "F 89%"}, {"frequency_cm-1": 307, "symmetry": "Eg", "relative_intensity": null, "raman_active": true, "kinetic_energy": "F 69%, Mg 18%"}, {"frequency_cm-1": 314, "symmetry": "Eu (⊥ c)", "relative_intensity": 7, "raman_active": false, "kinetic_energy": "F 99%", "motion": "stretches V–F"}, {"frequency_cm-1": 333, "symmetry": "Eg", "relative_intensity": null, "raman_active": true, "kinetic_energy": "F 97%", "motion": "stretches V–F"}, {"frequency_cm-1": 379, "symmetry": "A2g", "relative_intensity": null, "raman_active": false, "kinetic_energy": "F 66%, Mg 19%, V 16%", "motion": "stretches Mg–F and V–F"}, {"frequency_cm-1": 379, "symmetry": "A2u (∥ c)", "relative_intensity": 6, "raman_active": false, "kinetic_energy": "F 69%, V 25%", "motion": "stretches V–F"}, {"frequency_cm-1": 381, "symmetry": "Eu (⊥ c)", "relative_intensity": 68, "raman_active": false, "kinetic_energy": "V 52%, F 47%", "motion": "stretches V–F"}, {"frequency_cm-1": 386, "symmetry": "A2u (∥ c)", "relative_intensity": 84, "raman_active": false, "kinetic_energy": "Mg 58%, F 26%", "motion": "stretches Mg–F"}, {"frequency_cm-1": 389, "symmetry": "A1g", "relative_intensity": null, "raman_active": true, "kinetic_energy": "F 100%"}, {"frequency_cm-1": 392, "symmetry": "A1u", "relative_intensity": null, "raman_active": false, "kinetic_energy": "F 100%"}, {"frequency_cm-1": 395, "symmetry": "Eg", "relative_intensity": null, "raman_active": true, "kinetic_energy": "F 58%, V 38%", "motion": "stretches V–F"}, {"frequency_cm-1": 415, "symmetry": "Eu (⊥ c)", "relative_intensity": 100, "raman_active": false, "kinetic_energy": "Mg 69%, F 31%", "motion": "stretches Mg–F"}, {"frequency_cm-1": 425, "symmetry": "A1u", "relative_intensity": null, "raman_active": false, "kinetic_energy": "F 96%"}, {"frequency_cm-1": 430, "symmetry": "Eg", "relative_intensity": null, "raman_active": true, "kinetic_energy": "Mg 57%, F 40%", "motion": "stretches Mg–F"}, {"frequency_cm-1": 436, "symmetry": "A1g", "relative_intensity": null, "raman_active": true, "kinetic_energy": "F 100%"}, {"frequency_cm-1": 515, "symmetry": "A2g", "relative_intensity": null, "raman_active": false, "kinetic_energy": "F 52%, Mg 31%, V 16%", "motion": "stretches Mg–F and V–F"}]}, "structure": {"cell": {"a": 5.38, "c": 10.131}, "sites": [["Mg", "2c", "1/3", "2/3", 0.25], ["Sn", "2b", 0, 0, 0], ["V", "2d", "2/3", "1/3", 0.25], ["F", "12i", 0.0132, 0.3668, 0.1429]], "relaxed_in": "r²SCAN+U (U = 1 eV on V)", "starting_structure": "a calculated one from the Alexandria database"}, "ground_state": {"method": "r²SCAN+U", "program": "dft", "energy_above_hull_meV_per_atom": 86, "magnetic_order": "ferromagnetic", "kind_of_order_is_decided_in_this_method": false}, "notes_on_the_results": {"notes": ["The second strongest line, at 386 cm⁻¹, is 84% as strong as the strongest, so a small error could make them change places.", "The Born charges, as means over directions and each element's atoms, are 2.18 for Mg, 3.18 for Sn, 2.10 for V and −1.24 for F. A line's dipole needn't follow from the mean Born charges, since their principal values run from −2.16 to −0.60 for F.", "The remaining notes are on the crystal's structure and ground state.", "The magnetic order is undecided, since the lowest states are too close to rank with confidence.", "The gap depends on the order: in r²SCAN+U and on the same k-points, another state, with opposed spins and no net moment, has a gap that is 0.13 eV wider."]}, "run_times": {"this_property": ["r²SCAN+U finite-difference Γ-point phonons with their ground state (18 atoms, 75 k-points, spin-polarised): 2.2 min on 16 vCPUs (AMD EPYC).", "r²SCAN+U single point with Berry-phase polarisation (18 atoms, 108 k-points, spin-polarised): 25 s on 4 vCPUs (AMD EPYC).", "r²SCAN+U single point with Berry-phase polarisation, 9 runs (18 atoms, 108 k-points, spin-polarised): 23 to 29 s each on 16 vCPUs (AMD EPYC), summing to 3.9 min.", "HSE06 single point (18 atoms, 32 k-points, spin-polarised): 44 s on 16 vCPUs (AMD EPYC).", "HSE06 DFPT permittivity and Born charges with their ground state (18 atoms, 32 k-points, further k-points of its own for the field's response, spin-polarised): 4.3 min on 32 vCPUs (AMD EPYC).", "Together these used 4.1 vCPU-hours."]}}